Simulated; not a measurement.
{"formula": "HfNb3(PO4)6", "space_group": "R3", "property": "electric field gradients and quadrupole couplings", "method": {"name": "r²SCAN", "program": "dft", "known_error": "In our tests on 74 crystals, none a known magnet or with a U, 83 quadrupole couplings lay typically 10% from the measured ones, but small ones can be far off, and in four salts with nearly degenerate d orbitals Fe's Mössbauer splittings were mostly 1.6 to 3 times too large."}, "notes": ["The gradients are for atoms at rest. Vzz is the tensor's principal value of largest size. A coupling is the size of eQVzz/h, for the isotope's tabulated quadrupole moment Q (Stone, IAEA, INDC(NDS)-0833, 2021). A site's number counts its element's sites in the structure's order.", "Spin–orbit coupling is left out, which can move the gradients at and beside Hf. In our tests it moved some heavy elements' by next to nothing, and Bi's in Bi₂Se₃ by over half.", "The gradients are those of the magnetic state, whose order, uneven filling of the orbitals or slight distortion can give a site a gradient or an asymmetry that the structure's symmetry forbids. Where it makes a site's atoms differ, the largest is given. An NQR line leaves out the hyperfine field of that order, which would split it.", "The remaining notes are on the crystal's structure and ground state.", "r²SCAN can choose the wrong magnetic order, or give one to a crystal that really has none."], "caution": "Some of these results are doubtful; see the notes after them.", "values": {"sites": {"Hf": {"Vzz_1e21_V_per_m2": 5.15, "asymmetry": 0.0, "isotope": "177Hf", "quadrupole_coupling_size_MHz": 419, "highest_NQR_line_MHz": 89.9}, "Nb1": {"Vzz_1e21_V_per_m2": 0.79, "asymmetry": 0.0, "Vzz_axis": "along c", "isotope": "93Nb", "quadrupole_coupling_size_MHz": 6.11, "highest_NQR_line_MHz": 1.02}, "Nb2": {"Vzz_1e21_V_per_m2": -0.83, "asymmetry": 0.0, "Vzz_axis": "along c", "isotope": "93Nb", "quadrupole_coupling_size_MHz": 6.39, "highest_NQR_line_MHz": 1.07}, "Nb3": {"Vzz_1e21_V_per_m2": -11.3, "asymmetry": 0.0, "Vzz_axis": "along c", "isotope": "93Nb", "quadrupole_coupling_size_MHz": 87.4, "highest_NQR_line_MHz": 14.6}, "P1": {"Vzz_1e21_V_per_m2": 1.62, "asymmetry": 0.75}, "P2": {"Vzz_1e21_V_per_m2": 1.55, "asymmetry": 0.98}, "O1": {"Vzz_1e21_V_per_m2": 9.68, "asymmetry": 0.05, "isotope": "17O", "quadrupole_coupling_size_MHz": 5.99, "highest_NQR_line_MHz": 1.8}, "O2": {"Vzz_1e21_V_per_m2": 9.42, "asymmetry": 0.05, "isotope": "17O", "quadrupole_coupling_size_MHz": 5.83, "highest_NQR_line_MHz": 1.75}, "O3": {"Vzz_1e21_V_per_m2": 9.35, "asymmetry": 0.03, "isotope": "17O", "quadrupole_coupling_size_MHz": 5.79, "highest_NQR_line_MHz": 1.74}, "O4": {"Vzz_1e21_V_per_m2": 9.61, "asymmetry": 0.08, "isotope": "17O", "quadrupole_coupling_size_MHz": 5.95, "highest_NQR_line_MHz": 1.78}, "O5": {"Vzz_1e21_V_per_m2": 9.5, "asymmetry": 0.02, "isotope": "17O", "quadrupole_coupling_size_MHz": 5.88, "highest_NQR_line_MHz": 1.76}, "O6": {"Vzz_1e21_V_per_m2": 9.33, "asymmetry": 0.02, "isotope": "17O", "quadrupole_coupling_size_MHz": 5.78, "highest_NQR_line_MHz": 1.73}, "O7": {"Vzz_1e21_V_per_m2": 9.8, "asymmetry": 0.01, "isotope": "17O", "quadrupole_coupling_size_MHz": 6.07, "highest_NQR_line_MHz": 1.82}, "O8": {"Vzz_1e21_V_per_m2": 9.71, "asymmetry": 0.08, "isotope": "17O", "quadrupole_coupling_size_MHz": 6.01, "highest_NQR_line_MHz": 1.8}}}, "structure": {"cell": {"a": 8.774, "c": 22.265}, "sites": [["Hf", "3a", 0, 0, -0.0001], ["Nb", "3a", 0, 0, 0.2179], ["Nb", "3a", 0, 0, 0.5012], ["Nb", "3a", 0, 0, 0.718], ["P", "9b", 0.0495, 0.3839, 0.776], ["P", "9b", 0.0546, 0.6725, 0.2767], ["O", "9b", 0.0097, 0.8231, 0.5539], ["O", "9b", 0.0253, 0.8305, 0.2674], ["O", "9b", 0.0419, 0.207, 0.0549], ["O", "9b", 0.0408, 0.207, 0.7683], ["O", "9b", 0.1555, 0.472, 0.1196], ["O", "9b", 0.161, 0.7059, 0.6165], ["O", "9b", 0.161, 0.4747, 0.8322], ["O", "9b", 0.1688, 0.7092, 0.3323]], "relaxed_in": "r²SCAN", "starting_structure": "a guess, made by putting other elements into another crystal's structure, and relaxing or resizing it with learned potentials"}, "ground_state": {"method": "r²SCAN", "program": "dft", "energy_above_hull_meV_per_atom": 0, "magnetic_order": "ferromagnetic"}, "notes_on_the_results": {"notes": ["By Löwdin's projections, Nb1's d orbitals hold 2.89 electrons, and dxy + dx²−y² − (dxz + dyz)/2 − dz² is 0.00, with z along the axis of Vzz; Nb2's d orbitals hold 2.92 electrons, and dxy + dx²−y² − (dxz + dyz)/2 − dz² is −0.09, with z along the axis of Vzz; Nb3's d orbitals hold 2.99 electrons, and dxy + dx²−y² − (dxz + dyz)/2 − dz² is −0.47, with z along the axis of Vzz. These counts move charge from anions to cations, so they compare only between sites with like neighbours, and to about 0.03 electron. A positive imbalance makes Vzz more positive, but uneven p orbitals, which aren't counted, often outweigh it.", "Where the asymmetry is near 1, Vzz's sign and axis say little.", "The remaining notes are on the crystal's structure and ground state.", "Without a U, the gap in r²SCAN of a compound with moments on an open d shell can be several times too narrow."]}, "run_times": {"this_property": ["r²SCAN single point with electric field gradients (34 atoms, 98 k-points, spin-polarised): 54 s on 16 vCPUs (AMD EPYC).", "r²SCAN single point (34 atoms, 98 k-points, spin-polarised): 83 s on 16 vCPUs (AMD EPYC).", "Together these used 37 vCPU-minutes."]}}